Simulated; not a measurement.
{"formula": "CsCeF6", "space_group": "P4_2/m", "property": "magnetocrystalline anisotropy and orbital moments", "method": {"name": "r²SCAN with spin–orbit coupling, by second variation with a local stand-in for r²SCAN's exchange–correlation kernel in the spins' response", "program": "dft", "known_error": "Our tests hardly cover such a crystal, and so don't give its error."}, "notes": ["These values belong to the calculated collinear order, which may well not be the real one, and another order would have others.", "Orbital moments are means over a site's atoms, within atomic spheres, in second variation, and positive where parallel to the atom's spin.", "The finest k-mesh has 600 points, with 184 empty bands and a smearing of 0.05 eV.", "The anisotropy is for 0 K, and includes the dipolar energy. We haven't tested the orbital moments against measurements.", "An element's sites are numbered as they come in the structure.", "The remaining notes are on the crystal's structure and ground state.", "Where the moments lie on non-metals, the gap in r²SCAN can be far narrower than a hybrid functional's.", "r²SCAN can choose the wrong magnetic order, or give one to a crystal that really has none."], "caution": "Some of these results are doubtful; see the notes after them.", "values": {"anisotropy_constant_MJ_per_m3": -0.0026, "anisotropy_energy_meV_per_magnetic_atom": -0.0014, "easy_plane_at_right_angles_to": "c", "direction_is_clear_of_the_known_error": false, "spin_magnetisation_T": 0.07, "orbital_moments_μB": {"spins along c": {"F1": 0.004}, "spins along a": {"F1": 0.003}}}, "structure": {"cell": {"a": 6.019, "c": 9.255}, "sites": [["Cs", "2a", 0, 0, 0], ["Ce", "2f", 0.5, 0.5, 0.25], ["F", "4j", 0.3673, 0.4077, 0], ["F", "8k", 0.2221, 0.2939, 0.2823]], "relaxed_in": "r²SCAN", "starting_structure": "a calculated one from the Alexandria database"}, "ground_state": {"method": "r²SCAN", "program": "dft", "energy_above_hull_meV_per_atom": 101, "magnetic_order": "ferromagnetic", "kind_of_order_is_decided_in_this_method": false}, "notes_on_the_results": {"notes": ["These values may be far off, even in sign, since it is an insulator in which F's moment isn't that of a d shell.", "Spin–orbit coupling is added to the collinear state by second variation. In r²SCAN the spin moments within atomic spheres are F1 0.48 μB. Without spin–orbit coupling, and on a rough k-mesh, the gap is about 1.0 eV.", "The spins come out lying in the plane at right angles to c. Along c they cost 0.0014 meV per magnetic atom more, so K = −0.0026 MJ/m³. K is less than semilocal functionals usually miss by in an insulator, so which direction is easier isn't settled.", "In meV per magnetic atom, the energy along a less that along c is made of −0.0001 from spin–orbit coupling in second variation and −0.0013 from the dipolar fields of every atom's moment, an anion's too (without a sample's shape). Half the change in each element's spin–orbit energy is Cs −0.0010, Ce +0.0026, F −0.0014. That splits what two elements cause together equally between them, and would add up to the first part if second order were exact.", "The anisotropy field 2|K|/M would be 0.095 T, but no field, magnetic hardness or energy product is given as a value, since K's sign isn't settled.", "The elements' parts nearly cancel, so second variation may be far off a self-consistent result.", "The remaining notes are on the crystal's structure and ground state.", "The magnetic order is undecided, since the lowest states are too close to rank with confidence."]}, "run_times": {"this_property": ["r²SCAN single point with force-theorem magnetic anisotropy, 2 runs (16 atoms, 75 k-points, spin-polarised): 25 s and 78 s (600-point k-mesh for the non-self-consistent bands) on 16 vCPUs (AMD EPYC).", "pymatgen, Ewald sums of magnetic dipoles: 1 s on 4 vCPUs (AMD EPYC).", "Together these used 28 vCPU-minutes."]}}